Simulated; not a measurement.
{"formula": "GaAlN2", "space_group": "I-42d", "property": "point defect", "of": {"defect": "Al on Ga's site"}, "method": {"name": "r²SCAN supercell at one k-point, searched from several starting structures in PBEsol, corrected for its size, and set against HSE06's band edges", "program": "VASP 6.6.1, with our DFT code for the band edges and the permittivity, and pydefect 0.10.1 for the correction", "known_error": "This sort of defect wasn't checked systematically, but donors' levels deeper than 0.1 eV were 0.4 eV from measured ones on average, and anion vacancies' 0.6 eV; formation energies were 0.5 eV off for Schottky and Frenkel pairs, nearly all in halides, and a like calculation of neutral oxygen vacancies was 0.8 eV off."}, "notes": ["An electron that might trap itself beside it wasn't sought. Only the nearest neighbours are listed, so longer bonds may be left out. HSE06 often makes so wide a gap too narrow, by a few tenths of an eV or, in the widest, by over 2 eV, so levels may lie further from one edge or both than is given, and one just inside the true gap may be missed. The edges' error also passes into the formation energies of charged states, and of those with a shallow or localised carrier.", "The remaining notes are on the crystal's structure and ground state.", "The gap in r²SCAN is typically 20 to 30% too narrow, by our tests."], "caution": "Some of these results are doubtful; see the notes after them.", "values": {"host_band_gap_eV": 4.23, "stable_charges": [0], "transition_levels": [], "formation_energy_with_fermi_level_at_valence_band_top_eV": {"0": -0.01}, "formation_energy_with_fermi_level_in_mid_gap_eV": -0.01, "growth_for_these_energies": {"favours_the_defect": "most", "chemical_potentials_from_elements_at_0_K_eV": {"Al": -1.96, "Ga": 0.0}, "in_equilibrium_with": ["the phases into which the crystal would decompose, in its place", "solid AlN from the Materials Project"]}}, "structure": {"cell": {"a": 4.432, "c": 8.871}, "sites": [["Ga", "4a", 0, 0, 0], ["Al", "4b", 0, 0, 0.5], ["N", "8d", 0.2626, 0.25, 0.125]], "relaxed_in": "r²SCAN", "starting_structure": "a calculated one from the Alexandria database"}, "ground_state": {"method": "r²SCAN", "program": "our DFT code", "energy_above_hull_meV_per_atom": 14, "magnetic_order": "none"}, "notes_on_the_results": {"notes": ["Charges from +2 to −2 were calculated, in a supercell of 80 atoms whose images lie 9.9 Å apart. There, at one mean-value k-point, away from Γ, VASP relaxed 13 defect structures with PBEsol, and then, with r²SCAN, the best at each charge that the defect held. A relaxation stops, often at its first step in the second functional, once it is predicted to gain under 4 meV more in the first or 8 meV in the second, and that gain is counted. One that runs out of steps may have up to 50 meV left. The size correction (after Kumagai and Oba) uses a static permittivity of 8.9.", "Aligned by the mean electrostatic potential, HSE06's valence-band top lies 0.62 eV below r²SCAN's, and its conduction-band bottom 0.17 eV above r²SCAN's, whose gap is 3.43 eV with the supercell's settings. Unless it is said below, a deep level stays put while those edges move, so its depth changes by that edge's shift.", "The defect is neutral at every Fermi level, with no level in the gap.", "At a charge of 0, it has 4 N at 1.89 Å, where Ga had 4 N at 1.95 Å.", "These energies put the crystal 14 meV per atom above its competing phases of other formulas, which is within the functional's error, so it is taken as level with them, which narrows the chemical potentials' range or fixes them.", "With the Fermi level at the valence-band top, the formation energy is 2.01 eV at a charge of +2. By these runs that charge is never stable, and in a larger cell the defect may not keep it.", "N₂ is taken as no richer than at 1000 K and 1 bar, and all else is at 0 K. When neutral it costs about nothing, so it mixes freely with the host.", "The remaining notes are on the crystal's structure and ground state.", "Another structure of this formula, one from the Materials Project in space group P3m1, lies 6 meV per atom below the crystal."]}, "run_times": {"this_property": ["Our DFT code, r²SCAN single point (8 atoms, 5×5×5 k-mesh): 5 s on 4 vCPUs (AMD EPYC).", "Our DFT code, HSE06 single point with band energies (8 atoms, 75 k-points, bands at 1 k-point): 14 s on 16 vCPUs (AMD EPYC).", "Our DFT code, r²SCAN single point with band energies (8 atoms, 245 k-points, bands at 4 k-points): 5 s on 4 vCPUs (AMD EPYC).", "Our DFT code, r²SCAN DFPT Γ-point phonons, permittivity and Born charges with their ground state (8 atoms, 5×5×5 k-mesh, further k-points of its own for the field's response): 22 s on 4 vCPUs (AMD EPYC).", "pydefect, finite-size charge corrections, 14 runs: 2 to 3 s each on 4 vCPUs, summing to 29 s.", "Its runs, timed or not, include those on the perfect crystal, and any on an element, but not those behind its hull of competing phases."]}}